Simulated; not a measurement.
{"formula": "AgMn6(P3O10)(P2O7)2", "space_group": "P2_1/m", "property": "relaxed structure and formation energy", "method": {"name": "r²SCAN+U (U = 1.7 eV on Mn)", "program": "dft", "known_error": "On oxides and halides with a U in our tests, it missed measured formation enthalpies by 0.03 eV per atom and volumes by 1% on average. Its competing phases and elements may have used any of our builds. Put on one zero, their energies agreed within 0.13 meV per atom in nine of ten, but about one magnetic run in fifty ended in another state."}, "notes": ["A learned potential took the relaxation's first steps, and DFT finished it. No distortion of lower symmetry was looked for, except any that an order of spins or orbitals brings, so the crystal may be unstable against one.", "The hull is built from a list of measured and predicted phases of these elements, in the same method. Most of those were relaxed by a learned potential and then loosely by DFT, which in a few left the potential's cell as it was.", "The energies of the metals with a U, and of O₂, F₂ and Cl₂, each have a shift that is fitted to measured formation enthalpies.", "A label such as Mn1 counts that element's sites, in the structure's order.", "The formation energy is relative to fcc Ag, Mn's fitted energy, black P (measured enthalpies usually start from red P or else from white P, which lies higher) and O₂'s fitted energy.", "Our list of phases has no other structure of this formula, so none was compared.", "In our tests on oxides of divalent Mn or Ni, the gap in r²SCAN with a U was mostly too narrow, by up to 1.8 eV.", "r²SCAN+U can choose the wrong magnetic order, or give one to a crystal that really has none."], "caution": "Some of these results are doubtful; see the notes after them.", "values": {"formation_energy_eV_per_atom": -2.375, "energy_above_hull_meV_per_atom": 0, "band_gap_eV": 2.56, "gap_is_direct": false, "least_direct_gap_eV": 2.89, "density_g_per_cm3": 3.83, "volume_Å3_per_atom": 11.84, "magnetic_order": "ferrimagnetic", "kind_of_order_is_decided_in_this_method": false, "net_moment_μB_per_formula_unit": 5.0, "dimensions_of_bonding": 3, "is_polar": false, "nearest_neighbours_Å": {"P–O": 1.5, "Mn–O": 2.08, "Ag–O": 2.41}, "neighbours": {"Ag": "4 O (2 at 2.41, 1 at 2.68 and 1 at 2.69 Å) [AgO₄, all to one side, with angles of 57, 72, 76 and 116°; 2 more O at 3.14 Å]", "Mn1 and Mn3": "6 O at 2.08 to 2.31 Å", "Mn2": "6 O at 2.13 to 2.40 Å", "P1, P2, P3 and P4": "4 O at 1.50 to 1.65 Å", "O1 and O2": "1 P at 1.51 Å, 2 Mn at 2.29 to 2.31 Å and 1 Ag at 2.68 to 2.69 Å", "O3, O5, O7, O8, O9 and O10": "1 P at 1.52 to 1.53 Å and 2 Mn at 2.15 to 2.29 Å", "O4": "1 P at 1.51 Å, 1 Mn at 2.13 Å (P–O–Mn 134°) and 1 Ag at 2.41 Å", "O6": "1 P at 1.52 Å and 2 Mn at 2.13 and 2.40 Å", "O11 and O13": "2 P at 1.57 to 1.65 Å (137 to 152° apart)", "O12": "1 P at 1.50 Å and 1 Mn at 2.08 Å (P–O–Mn 153°)"}, "shortest_distances_of_other_pairs_Å": {"Mn–Mn": 3.28, "Ag–Mn": 3.67}, "lowest_mixture_of_other_formulas": [{"formula": "Mn2P2O7", "space_group": "C2/m", "share_of_atoms": 0.579, "formation_energy_eV_per_atom": -2.459}, {"formula": "Ag2Mn3(P2O7)2", "space_group": "P-1", "share_of_atoms": 0.303, "formation_energy_eV_per_atom": -2.193, "structure_is_from": "the Materials Project"}, {"formula": "MnP2O6", "space_group": "C2/c", "share_of_atoms": 0.118, "formation_energy_eV_per_atom": -2.427}], "energy_above_that_mixture_meV_per_atom": 0}, "measured": ["Measured at an unlisted temperature: a = 5.424 Å, b = 26.970 Å, c = 6.627 Å and β = 106.81° (Bennazha et al., Solid State Sciences, 2001; COD 1509464). The relaxed volume is 3.0% smaller. In the measured cell, the relaxed fractional coordinates put every atom within 0.08 Å of its measured place.", "Measured: volume 12.21 Å³/atom (diffraction)."], "structure": {"cell": {"a": 5.361, "b": 26.701, "c": 6.587, "beta": 107.35}, "sites": [["Ag", "2e", 0.2415, 0.25, 0.4117], ["Mn", "4f", 0.1234, 0.6836, 0.2797], ["Mn", "4f", 0.1835, 0.5441, 0.6853], ["Mn", "4f", 0.2111, 0.0984, 0.0856], ["P", "2e", 0.4544, 0.25, 0.9137], ["P", "4f", 0.2463, 0.6679, 0.8075], ["P", "4f", 0.2894, 0.5244, 0.2048], ["P", "4f", 0.3168, 0.11, 0.6145], ["O", "2e", 0.1664, 0.25, 0.7954], ["O", "2e", 0.6366, 0.25, 0.7772], ["O", "4f", 0.0674, 0.6651, 0.9483], ["O", "4f", 0.1175, 0.6944, 0.5992], ["O", "4f", 0.1277, 0.5481, 0.9973], ["O", "4f", 0.1387, 0.5211, 0.3672], ["O", "4f", 0.142, 0.0957, 0.394], ["O", "4f", 0.1558, 0.1227, 0.7648], ["O", "4f", 0.3856, 0.6195, 0.7899], ["O", "4f", 0.4116, 0.0256, 0.1741], ["O", "4f", 0.4578, 0.0584, 0.7053], ["O", "4f", 0.488, 0.6498, 0.3895], ["O", "4f", 0.4952, 0.7035, 0.9328]], "relaxed_in": "r²SCAN+U (U = 1.7 eV on Mn)", "before_relaxation": {"source": "a measured one from the Crystallography Open Database", "space_group": "P2_1/m", "cell": {"a": 5.424, "b": 26.97, "c": 6.627, "beta": 106.81}, "sites": [["Ag", "2e", 0.2437, 0.25, 0.4005], ["Mn", "4f", 0.1233, 0.6836, 0.2804], ["Mn", "4f", 0.184, 0.5443, 0.6849], ["Mn", "4f", 0.2097, 0.0983, 0.0856], ["P", "2e", 0.4538, 0.25, 0.9108], ["P", "4f", 0.2488, 0.6683, 0.8077], ["P", "4f", 0.29, 0.5246, 0.2044], ["P", "4f", 0.3178, 0.1097, 0.6154], ["O", "2e", 0.167, 0.25, 0.792], ["O", "2e", 0.64, 0.25, 0.778], ["O", "4f", 0.0674, 0.6656, 0.9466], ["O", "4f", 0.1202, 0.6951, 0.6003], ["O", "4f", 0.1307, 0.5482, 0.9995], ["O", "4f", 0.1403, 0.5212, 0.3666], ["O", "4f", 0.1438, 0.0958, 0.3964], ["O", "4f", 0.1572, 0.1229, 0.7649], ["O", "4f", 0.3846, 0.6198, 0.7904], ["O", "4f", 0.4122, 0.0254, 0.1753], ["O", "4f", 0.4551, 0.0584, 0.7062], ["O", "4f", 0.4849, 0.6488, 0.3878], ["O", "4f", 0.4968, 0.7037, 0.9342]]}}, "notes_on_the_results": {"notes": ["Through its 4 O, Ag shares edges with 2 Mn and 1 P, and corners with 2 Mn and 2 P. Through its 6 O, Mn1 shares edges with 1 Ag and 2 Mn, and corners with 1 Ag and 6 P. Through their 6 O, Mn2 and Mn3 each share edges with 3 Mn, and corners with 6 P. Through its 4 O, each P shares an edge with 0 to 1 Ag, and corners with 0 to 1 Ag, 4 to 6 Mn and 1 to 2 P (P–O–P 137 to 152°).", "The relaxed crystal is itself among the listed phases, one from the Materials Project, and the Materials Project or the COD lists a sample in its space group.", "The magnetic order is undecided, since the lowest states are too close to rank with confidence.", "The gap depends on the order: in r²SCAN+U and on the same k-points, another state, with opposed spins and no net moment, has a gap that is 0.14 eV wider.", "Occupations of the d shells' natural orbitals, out of 1 for each spin, with U = 1.7 eV on Mn: Mn1, majority 1.00 × 3, 0.99 × 2 and minority 0.08, 0.07, 0.02 × 3; Mn2, majority 1.00 × 3, 0.99 × 2 and minority 0.08, 0.06, 0.03, 0.02 × 2; Mn3, majority 1.00 × 3, 0.99 × 2 and minority 0.08, 0.07, 0.03, 0.02 × 2.", "The band gap runs from the top of the valence bands at the zone-boundary point k = (0, 0, 0.5) in the majority spin to the bottom of the conduction bands at Γ in the other. The least direct gap within one spin lies at Γ. Here k is in the reciprocal axes of the conventional cell."]}, "run_times": {"relaxation_and_ground_state": ["The learned potential PET-OMat, first guess at the structure, which DFT may not use (76 atoms): 19 s on 4 vCPUs (AMD EPYC).", "r²SCAN+U single point, 58 runs (spin-polarised): from 29 s (76 atoms, 20 k-points, light settings) to 3.1 min (152 atoms, 24 k-points) on 16 vCPUs (AMD EPYC), summing to 57 min.", "r²SCAN+U relaxation (76 atoms, 20 k-points, spin-polarised, 7 steps): 85 s on 16 vCPUs (AMD EPYC).", "r²SCAN+U single point with band energies, 3 runs (76 atoms, 48 k-points, spin-polarised): from 3.2 min (bands at 15 k-points) to 4.9 min (bands at 61 k-points) on 16 vCPUs (AMD EPYC), summing to 12 min.", "Together these used 19 vCPU-hours."]}}